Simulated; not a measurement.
{"formula": "MgZnO2", "space_group": "P3m1", "property": "surface energy and band edges", "of": {"face": "(1 0 -1 0)", "terminations": ["half a plane of O, with Mg at 0.89 Å beneath it as cut", "half a plane of O, with ZnO at 0.89 Å beneath it as cut"]}, "method": {"name": "r²SCAN on a slab", "program": "dft"}, "notes": ["The cut leaves half of one plane on each side, and a face that ends in a whole plane can have very different values.", "The cut breaks 15.7 Mg–O (1.98 to 2.30 Å) and 9.4 Zn–O (2.04 Å) bonds per nm², for the two new faces together.", "The slab's two sides differ, so its energy and stress are their means, and any pair of numbers is in the order of the terminations.", "The slab is bare and stoichiometric. A learned potential (PET-OMat) chose its cut.", "The remaining notes are on the crystal's structure and ground state.", "The gap of an oxide of Zn, Cd, In or tetravalent Sn in r²SCAN is often half the real one."], "caution": "Some of these results are doubtful; see the notes after them.", "values": {"mean_surface_energy_J_per_m2": null, "ionisation_energy_eV": null, "electron_affinity_eV": null}, "structure": {"cell": {"a": 3.092, "c": 5.162}, "sites": [["Mg", "1a", 0, 0, 0], ["Zn", "1b", "1/3", "2/3", 0.4734], ["O", "1b", "1/3", "2/3", 0.834], ["O", "1c", "2/3", "1/3", 0.2823]], "relaxed_in": "r²SCAN", "starting_structure": "a calculated one from the Alexandria database", "slab": {"atoms": 64, "thickness_A": 21.4, "surface_cell": {"a": 6.02, "b": 6.02, "gamma": 61.8}}}, "ground_state": {"method": "r²SCAN", "program": "dft", "energy_above_hull_meV_per_atom": 89, "magnetic_order": "none"}, "notes_on_the_results": {"notes": ["As cut, the slab has an electric field inside, from a polar cut or from charge that passes between its sides, and it wasn't relaxed. Another termination of this face needn't have one. Such a field tilts a slab's levels, and makes its energy depend on its thickness. So its figures are unreliable, and none is given as a value.", "The remaining notes are on the crystal's structure and ground state.", "Another structure of this formula, one from the Materials Project in space group R-3m, lies 39 meV per atom below the crystal."], "on_the_method": {"known_error": "None applies, since it gives no value."}}, "run_times": {"this_property": ["The learned potential PET-OMat, first guess at the structure, which DFT may not use (4 atoms): 11 s on 4 vCPUs (AMD EPYC).", "The learned potential PET-OMat, screening and relaxations of candidate slabs, 5 runs (at most 128 atoms): from 32 s (1 face) to 4.2 min (12 faces) on 16 vCPUs (AMD EPYC), summing to 8.4 min.", "r²SCAN single point, 10 runs: from 16 s (40 atoms, 21 k-points, cell with vacuum) to 1.9 min (40 atoms, 162 k-points, cell with vacuum) on 16 vCPUs (AMD EPYC), summing to 8.9 min.", "r²SCAN single point, 10 runs: from 4 s (4 atoms, 256 k-points) to 92 s (4 atoms, 4,536 k-points) on 4 vCPUs (AMD EPYC), summing to 5.1 min.", "r²SCAN relaxation in a fixed cell, 2 runs (12 k-points, cell with vacuum): 12 s (28 atoms, 4 steps) and 21 s (44 atoms, 5 steps) on 16 vCPUs (AMD EPYC).", "r²SCAN single point with band energies (44 atoms, 16 k-points, bands at 38 k-points, cell with vacuum): 53 s on 16 vCPUs (AMD EPYC).", "r²SCAN single point with band energies, 2 runs (4 atoms, bands at 1 k-point): 3 s (243 k-points) and 5 s (196 k-points) on 4 vCPUs (AMD EPYC).", "HSE06 single point, 2 runs: 8 s (4 atoms, 243 k-points) and 23 s (28 atoms, 9 k-points, cell with vacuum) on 16 vCPUs (AMD EPYC).", "Together these used 5.5 vCPU-hours.", "These runs were for 5 cuts of its faces together."]}}